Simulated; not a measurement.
{"formula": "NbCoNiPt", "space_group": "Pmmm", "property": "magnetocrystalline anisotropy and orbital moments", "method": {"name": "r²SCAN with spin–orbit coupling, in the projected form, by second variation, summed by tetrahedra", "program": "dft", "known_error": "On 20 ferromagnetic metals in our tests, given their measured structures and orders, it had the measured easy direction for 16 and the anisotropy constant within a factor of two for 10, but another order can reverse its sign. r²SCAN has no unique form for spins that can tilt. On 60 random magnets with small cells, in the DFT code but with smearing, older PAW data and coarser k-meshes, the spin–orbit part in its multicollinear form, which we trust less, differed from the projected form's by a median of 21%, and had the other sign for 6. In the projected form, second variation came within 10% of self-consistent runs for 56 of the 58 of those that had both."}, "notes": ["With so heavy an element, second variation can be a third off a self-consistent result.", "The anisotropy is for 0 K, and includes the dipolar energy. We haven't tested the orbital moments against measurements.", "The remaining notes are on the crystal's structure and ground state.", "r²SCAN puts the magnetic metals Cr, Fe and Co too low in energy beside many of their compounds, so one that has been made can seem unstable, most of all where that element is among its competing phases.", "r²SCAN can give a metal moments that are too large, or that the real one lacks, and can choose the wrong order."], "values": {"anisotropy_constant_MJ_per_m3": 0.52, "anisotropy_energy_meV_per_magnetic_atom": 0.17, "easy_axis": "b", "hard_axis": "a", "direction_is_clear_of_the_k_point_error": true, "orbital_moments_μB": {"spins along b": {"Co": 0.034}, "spins along c": {"Co": 0.05}}}, "structure": {"cell": {"a": 3.639, "b": 3.767, "c": 3.879}, "sites": [["Nb", "1a", 0, 0, 0], ["Co", "1f", 0.5, 0.5, 0], ["Ni", "1d", 0.5, 0, 0.5], ["Pt", "1g", 0, 0.5, 0.5]], "relaxed_in": "r²SCAN", "starting_structure": "a calculated one from the Alexandria database"}, "ground_state": {"method": "r²SCAN", "program": "dft", "energy_above_hull_meV_per_atom": 82, "magnetic_order": "antiferromagnetic"}, "notes_on_the_results": {"notes": ["In the calculated order, spins are parallel out to 3.64 Å, and opposed in all of the Co–Co pairs at 3.77 Å and in all at 3.88 Å. The real crystal's pattern can be another.", "Spin–orbit coupling is added to the collinear state by second variation. In r²SCAN the spin moments within atomic spheres are Co ±1.20 μB.", "The easiest direction is b. Spins along c cost 0.171 meV per magnetic atom more, and along a, the hardest, 0.575. The barrier between the first two is K = 0.52 MJ/m³, to within about 0.05 from the k-points and how they are summed.", "In meV per magnetic atom, the energy along c less that along b is made of +0.166 from spin–orbit coupling in second variation with smearing, +0.006 from removing the smearing and −0.001 from the dipolar fields between the atoms (without a sample's shape). Half the change in each element's spin–orbit energy is Nb −0.062, Co −0.134, Ni +0.085, Pt +0.276. That splits what two elements cause together equally between them, and would add up to the first part if second order were exact.", "Orbital moments are means over a site's atoms, projected on orthogonalised (Löwdin) atomic orbitals, in second variation, and positive where parallel to the atom's spin.", "The dipolar part is summed over the spin density of the run without spin–orbit coupling. It leaves out each atom's field on itself, taking an atom to be all the points that lie nearest to it.", "In its projected form, r²SCAN sees the spin density only along the direction that is being tested, so a tilt of the spins away from that direction has no exchange field.", "The finest k-mesh has 3,456 points. The directions' energies are summed on it by tetrahedra, which have no smearing but converge more slowly with the k-mesh. The density, the spin and orbital moments and the elements' shares have a Gaussian smearing of 0.1 eV. The PAW data and the cutoff, of 627 eV, are the defaults of the DFT code."]}, "run_times": {"this_property": ["r²SCAN single point (8 atoms, 432 k-points, spin-polarised): 70 s on 4 vCPUs (Intel Xeon).", "NumPy and SciPy, dipolar sum over the spin density: 9 s on 4 vCPUs (Intel Xeon).", "r²SCAN single point with force-theorem magnetic anisotropy, continued from the converged state (8 atoms, 432 k-points, 3,456-point k-mesh for the non-self-consistent bands, spin-polarised): 14 min on 4 vCPUs (Intel Xeon).", "Together these used 61 vCPU-minutes."]}}